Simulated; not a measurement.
{"formula": "Ti2NbV", "space_group": "F-43m", "property": "orbital make-up of the electronic states", "method": {"name": "r²SCAN, with Löwdin's projections of the states", "program": "our DFT code", "known_error": "In our tests on 61 crystals, our DFT code and VASP agreed within 0.05 eV on a centre and 1 point on a share nine times in ten, but another choice of orbitals often changes a share by 10 to 60% of itself, and typically moves a centre by 0.1 eV, or by 0.3 for an early metal's d and 0.7 for a metal's p."}, "notes": ["Our DFT code projects the states on free atoms' orbitals, made orthogonal by Löwdin's method, and our own script averages over energy, so counts and shares are approximate.", "A shell's centre is the mean energy of the middle 80% of its filled states, over all its element's atoms, and its marks are the means around their 10% and 90% points. Its count includes its share of the bonds, so a formally empty shell has one too.", "Energies are from the Fermi level, and states are counted down to −17 eV. A shell may have gaps between its marks, so its centre is a mean and needn't be a level. Weight in a distant band can pull a mark far out, and the centre too.", "Densities of states are of both spins, and are converged to about 5%, except beside narrow peaks and in dips. Those at the Fermi level are averaged over about 0.1 eV, so beside a steep edge they take in its tail.", "The rest of the states lies in shells that aren't named, such as most elements' outer s, or in no orbital, as between the atoms. Most metals' empty p shells aren't projected on, so their neighbours' counts and shares take in part of that weight.", "The remaining notes are on the crystal's structure and ground state.", "r²SCAN can give a metal moments that are too large, or that the real one lacks, and can choose the wrong order."], "values": {"filled_shells": {"Ti 3d": {"electrons_per_atom": 2.9, "centre_eV": -1.4, "lower_mark_eV": -2.8, "upper_mark_eV": -0.4}, "Nb 4d": {"electrons_per_atom": 4.5, "centre_eV": -1.76, "lower_mark_eV": -3.1, "upper_mark_eV": -0.7}, "V 3d": {"electrons_per_atom": 3.8, "centre_eV": -1.54, "lower_mark_eV": -2.6, "upper_mark_eV": -0.6}}, "states_at_the_fermi_level_per_eV_per_atom": 0.82, "mean_states_per_eV_per_atom_in_ranges_from_the_fermi_level": {"−1.5 to 0 eV": 1.37, "−0.3 to 0 eV": 0.79, "0 to 0.3 eV": 1.13, "0 to 1.5 eV": 0.97}, "shares_at_the_fermi_level_percent": {"Ti 3d": 48, "V 3d": 19, "Nb 4d": 17, "the rest": 16}, "states_at_the_fermi_level_per_eV_per_atom_of_its_element": {"Ti 3d": 0.79, "Nb 4d": 0.57, "V 3d": 0.61}}, "structure": {"cell": {"a": 6.488}, "sites": [["Ti", "4a", 0, 0, 0], ["Ti", "4c", 0.25, 0.25, 0.25], ["Nb", "4b", 0.5, 0.5, 0.5], ["V", "4d", 0.75, 0.75, 0.75]], "relaxed_in": "r²SCAN", "starting_structure": "a calculated one from the Open Quantum Materials Database"}, "ground_state": {"method": "r²SCAN", "program": "our DFT code", "energy_above_hull_meV_per_atom": 26, "magnetic_order": "ferrimagnetic"}, "notes_on_the_results": {"notes": ["Within 1.5 eV of the Fermi level the density of states, per eV and atom and averaged over about 0.1 eV, is highest (1.91) at −1.45 eV. It stays above half of that from −2.78 to −0.43 eV, which reaches beyond those 1.5 eV. Within 1.5 eV of the Fermi level it is lowest (0.50) at +1.35 eV."]}, "run_times": {"this_property": ["Our DFT code, r²SCAN single point with density of states (4 atoms, 10×10×10 k-mesh, 18×18×18 k-mesh for the density of states, spin-polarised): 59 s on 4 vCPUs (Intel Xeon)."]}}